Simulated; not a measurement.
{"series": "Added H atoms in amorphous In–Sb oxide (In:Sb = 5:1)", "what_changes": "the site", "about": "These values are gathered from the members' own records, and the series may have further members that aren't given here. A pair of members is compared in the methods that have both. The methods disagree on it if two put it in opposite orders, each by more than any stated margin, and it's otherwise too close to tell if one is within that margin. Signs are counted likewise. A percentage is null where the mean size is within the margin. Agreement between methods doesn't show that they're right.", "quantities": [{"quantity": "the level (+1/−1) from the conduction edge, in eV"}, {"quantity": "the level (+1/−1) from the conduction edge once each charge has made the most downhill of its lowest few hops, if any, in eV"}, {"quantity": "the formation energy at charge +1, in eV"}, {"quantity": "the formation energy at charge −1, in eV"}, {"quantity": "the level (+1/−1) from the conduction edge with H⁻ alone at −1, in eV"}, {"quantity": "the formation energy at charge −1 with H⁻ alone, in eV"}, {"quantity": "the energy at charge −1 of the hydroxyl beside trapped electrons, over H⁻'s, in eV", "methods_and_checks": ["Plane-wave PAW DFT, in periodic amorphous cells of 52 to 72 metal atoms that a learned potential quenched and r²SCAN relaxed. r²SCAN found the structures, and the hybrids are single points there. DD-PBE0 has 1/ε∞ of exact exchange, and HISS is a double range-separated hybrid. \"HSE06, relaxed\" is no single point, but has each structure converged again in HSE06. At each charge DFT relaxed starting structures about the site, and for a full shell that stayed there a learned potential proposed more. The lowest form at the site was taken, which needn't be the lowest in the cell. Where hops were searched, it then settled, step by step, into any lower minimum that it reaches with its electrons kept, either over less than 0.2 eV or, if that minimum is no hop away, by a way no higher than its lowest hop. Values are for the settled form unless they say otherwise. H was searched throughout one sphere, of radius 3.5 Å about an O, so its forms lie at different places. At +1 it's a hydroxyl. At −1 it was searched as H⁻ on metal, and separately as a hydroxyl beside two electrons that metals trap within 4.2 Å of the H, and a level takes the lower of those in each method unless it says otherwise. That second search mostly began by drawing two metals together as the O between them made way, or by making room for a lone pair on any Sn, Sb or Ge. It had no learned potential, hops or settling, so how fast its form arises is unknown, and charge 0 wasn't started from it. A formation energy has the Fermi level at the conduction edge, counts O from ½O₂ and H from ½H₂ at rest, and has Kumagai and Oba's correction for a charge's images. A level (q/q′) is the Fermi level at which those charges tie. Levels are counted from the same method's conduction edge in the perfect cell, with its atoms at rest, so a negative one is in the gap and a positive one in the band. A site that has no such form, as one that traps nothing, has no value. A random sample of defects was repeated, across some tens of amorphous oxides of In or Sn with various other cations. From each method's conduction edge, 136 levels lay on average 0.53 eV higher in r²SCAN than in the RPA with G₀W₀'s edge, and 0.38 higher in HSE06 (20 and 14% of G₀W₀'s gap). DD-PBE0's and HISS's differed from the RPA's by 2 and 4% of it (root mean squares), though their gaps are 19 and 23% wider. None of those was a one-electron level, or that of a hydroxyl's own search. Shallow forms may ionise in a larger cell. Nothing that this method gives for defects in this film has been checked against measurements. Against six measured amorphous oxides with Sn or Mg, HSE06's gaps were on average 31% too narrow, and HISS's and DD-PBE0's 12 and 15% off (root mean squares). What follows is of the same method in oxides of In, Ga and Zn alone. We found no measured thermodynamic level or formation energy of this defect in an amorphous film, so those and their trends with composition are unchecked. r²SCAN and HSE06 make H a shallow donor in crystalline ZnO, In₂O₃ and β-Ga₂O₃, as H or muonium is observed to be, while DD-PBE0 and HISS put its (+1/−1) level 0.3 eV under β-Ga₂O₃'s conduction edge. In dense amorphous InGaZnO₄ each method makes the lowest H⁺ stabler than the lowest H⁻ up to the conduction edge, in all eight cells, and in HSE06 no neutral atom was stable at any of 58 sites, as measured carriers and muons imply. A hydroxyl beside two trapped electrons, which was searched after that check, is stabler than the cell's lowest H⁺ at the edge in one of them in DD-PBE0 and HISS, and in none in r²SCAN or HSE06. With no bar set, H⁻'s filled level there (at the 50 or so sites where it stood out from the valence band) was on average 27% shallower in HSE06 than a measured state that grows with H but may be OH's, and 3 to 6% deeper in HISS and DD-PBE0. Five of hydrogen's harmonic wavenumbers in crystalline ZnO and In₂O₃ were 5.3% from measured ones in r²SCAN (root mean square, with the stretches' anharmonicity taken out), which just misses our bar of 5%. HSE06's gap of amorphous InGaZnO₄ is 21% under measured ones, and DD-PBE0's and HISS's are 8 to 9% over."], "members": [{"member": "cell 1, site 126", "r²SCAN": -1.18}, {"member": "cell 1, site 154", "note": "Its trapped form is shallow in r²SCAN.", "r²SCAN": -1.18}, {"member": "cell 2, site 114", "note": "Its trapped form is shallow in r²SCAN.", "r²SCAN": -1.53}, {"member": "cell 2, site 60", "r²SCAN": -1.14}, {"member": "cell 3, site 106", "r²SCAN": -0.94}, {"member": "cell 3, site 70", "r²SCAN": -1.15}, {"member": "cell 4, site 136", "r²SCAN": -0.77}, {"member": "cell 4, site 91", "r²SCAN": -1.6}, {"member": "cell 5, site 111", "note": "Its trapped form is shallow in r²SCAN.", "r²SCAN": -1.2}, {"member": "cell 5, site 125", "note": "Its trapped form is shallow in r²SCAN.", "r²SCAN": -1.28}, {"member": "cell 6, site 141", "note": "Its trapped form is shallow in r²SCAN.", "r²SCAN": -0.98}, {"member": "cell 6, site 68", "note": "Its trapped form is shallow in r²SCAN.", "r²SCAN": -0.79}]}, {"quantity": "the barrier of the lowest hop found at charge +1 (the proton moves to another O), in eV"}, {"quantity": "the barrier of the lowest hop found at charge −1 (H moves among the metals), in eV"}, {"quantity": "the barrier of the lowest hop found at charge −1 (from H on metal to a hydroxyl), in eV"}]}